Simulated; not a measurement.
{"formula": "MgRh2Ga2", "space_group": "P4/mbm", "property": "orbital make-up of the electronic states", "method": {"name": "r²SCAN, with Löwdin's projections of the states", "program": "our DFT code", "known_error": "In our tests on 61 crystals, our DFT code and VASP agreed within 0.05 eV on a centre and 1 point on a share nine times in ten, but another choice of orbitals often changes a share by 10 to 60% of itself, and typically moves a centre by 0.1 eV, or by 0.3 for an early metal's d and 0.7 for a metal's p."}, "notes": ["Our DFT code projects the states on free atoms' orbitals, made orthogonal by Löwdin's method, and our own script averages over energy, so counts and shares are approximate.", "A shell's centre is the mean energy of the middle 80% of its filled states, over all its element's atoms, and its marks are the means around their 10% and 90% points. Its count includes its share of the bonds, so a formally empty shell has one too.", "Energies are from the Fermi level, and states are counted down to −12 eV, or −17 for Ga 4s and Ga 4p. A shell may have gaps between its marks, so its centre is a mean and needn't be a level. Weight in a distant band can pull a mark far out, and the centre too.", "Densities of states are of both spins, and are converged to about 5%, except beside narrow peaks and in dips. Those at the Fermi level are averaged over about 0.1 eV, so beside a steep edge they take in its tail.", "The rest of the states lies in shells that aren't named, such as most elements' outer s, or in no orbital, as between the atoms. Most metals' empty p shells aren't projected on, so their neighbours' counts and shares take in part of that weight."], "structure": {"cell": {"a": 7.13, "c": 2.952}, "sites": [["Mg", "2a", 0, 0, 0], ["Rh", "4g", 0.1489, 0.6489, 0], ["Ga", "4h", 0.3519, 0.8519, 0.5]], "relaxed_in": "r²SCAN", "starting_structure": "a calculated one from the Alexandria database"}, "values": {"filled_shells": {"Rh 4d": {"electrons_per_atom": 8.5, "centre_eV": -2.72, "lower_mark_eV": -4.8, "upper_mark_eV": -1.3}, "Ga 4s": {"electrons_per_atom": 1.1, "centre_eV": -7.37, "lower_mark_eV": -9.5, "upper_mark_eV": -3.8}, "Ga 4p": {"electrons_per_atom": 2.3, "centre_eV": -3.79, "lower_mark_eV": -7.4, "upper_mark_eV": -0.9}}, "states_at_the_fermi_level_per_eV_per_atom": 0.26, "mean_states_per_eV_per_atom_in_ranges_from_the_fermi_level": {"−1.5 to 0 eV": 0.47, "−0.3 to 0 eV": 0.29, "0 to 0.3 eV": 0.25, "0 to 1.5 eV": 0.3}, "shares_at_the_fermi_level_percent": {"Rh 4d": 49, "Ga 4p": 34, "Ga 4s": 3, "the rest": 13}, "states_at_the_fermi_level_per_eV_per_atom_of_its_element": {"Rh 4d": 0.32, "Ga 4s": 0.02, "Ga 4p": 0.22}}, "ground_state": {"method": "r²SCAN", "program": "our DFT code", "energy_above_hull_meV_per_atom": 43, "magnetic_order": "none"}, "notes_on_the_results": {"notes": ["Within 1.5 eV of the Fermi level the density of states, per eV and atom and averaged over about 0.1 eV, is highest (1.06) at the lower end of that range. Within 1.5 eV of the Fermi level it is lowest (0.25) at +0.20 eV.", "The remaining notes are on the crystal's structure and ground state.", "Another structure of this formula, one from OQMD in space group P4/mbm too but with its atoms arranged differently, lies 24 meV per atom below the crystal."]}, "run_times": {"this_property": ["Our DFT code, r²SCAN single point with density of states (10 atoms, 300 k-points, 1,782-point k-mesh for the density of states): 14 s on 16 vCPUs (AMD EPYC)."]}}